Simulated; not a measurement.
{"formula": "MgMnGaO4", "space_group": "P4_122", "property": "effective masses", "method": {"name": "r²SCAN+U without spin–orbit coupling or phonons, as the bare bands' conductivity masses, averaged over each edge's carriers at 300 K", "program": "The DFT code and BoltzTraP2 26.3.1"}, "notes": ["A carrier's mass is the harmonic mean over directions.", "The distance to the next band is the least at one k-point, among the states within 0.1 eV of the edge.", "The masses are averaged over magnetic domains.", "The moments are held in their order, which a real crystal may have lost at 300 K. Another order, even of nearly the same energy, can halve or double a heavy mass.", "These masses can depend strongly on the U, and with the same U two codes differed by a quarter in one of our tests. Real carriers in such a crystal may hop as small polarons, which are left out.", "The remaining notes are on the crystal's structure and ground state.", "In our tests on oxides, the gap in r²SCAN with a U missed measured ones by 0.5 eV on average, and was about as often too wide as too narrow.", "r²SCAN+U can choose the wrong magnetic order, or give one to a crystal that really has none."], "caution": "Some of these results are doubtful; see the notes after them.", "structure": {"cell": {"a": 5.77, "c": 8.703}, "sites": [["Mg", "4a", 0, 0.2451, 0], ["Mn", "4b", 0.5, 0.2436, 0], ["Ga", "4c", 0.2568, 0.2568, 0.375], ["O", "8d", 0.0077, 0.2583, 0.752], ["O", "8d", 0.2587, 0.4802, 0.0008]], "relaxed_in": "r²SCAN+U (U = 1.7 eV on Mn)", "starting_structure": "a calculated one from the Open Quantum Materials Database"}, "values": {"electron_mass_mₑ": 3.1, "electron_masses_by_direction_mₑ": {"in the ab plane": 2.1, "along c": 26}, "electron_density_of_states_mass_mₑ": 3.8, "effective_density_of_conduction_states_at_300_K_per_cm3": 1.8e+20, "distance_to_the_next_conduction_band_of_its_spin_eV": 0.0, "hole_mass_mₑ": 11, "hole_masses_by_direction_mₑ": {"in the ab plane": 30, "along c": 4.9}, "hole_density_of_states_mass_mₑ": 15, "effective_density_of_valence_states_at_300_K_per_cm3": 1.4e+21, "distance_to_the_next_valence_band_of_its_spin_eV": 0.0}, "ground_state": {"method": "r²SCAN+U", "program": "dft", "energy_above_hull_meV_per_atom": 10, "magnetic_order": "antiferromagnetic"}, "notes_on_the_results": {"notes": ["Two bands of one spin meet at the valence top, to within 5 meV.", "The gap of these bands, 1.47 eV, is well under HSE06's, 2.97, but HSE06 can overstate the gaps of such compounds, so either may be the nearer.", "The magnetic cell is twice as large as the crystal's primitive cell. That folds the bands, so the next band can be the same one, brought from another wavevector.", "The remaining notes are on the crystal's structure and ground state.", "In rougher runs, whose k-points may differ, another magnetic order lies only 1.9 meV per Mn above the one that is given, and has a gap in r²SCAN+U that is about 0.5 eV narrower."], "on_the_method": {"known_error": "We have no test on magnets or on bands as narrow as its electrons' and holes', whose masses depend strongly on the functional and the U, and whose real carriers often hop as small polarons."}}, "run_times": {"this_property": ["r²SCAN+U single point with band energies, 7 runs (56 atoms, 96 k-points, spin-polarised): from 93 s (bands at 26 k-points) to 6.0 min (bands at 160 k-points) on 16 vCPUs (AMD EPYC), summing to 33 min.", "BoltzTraP2, band interpolation and Boltzmann transport (56 atoms, 16 bands, 210 irreducible k-points): 4 s on 4 vCPUs (AMD EPYC).", "Together these used 8.7 vCPU-hours."]}}